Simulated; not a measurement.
{"formula": "Mo0.25V0.75O2", "space_group": "P4_2/mnm", "property": "random alloy", "of": {"alloy": "Mo1-xVxO2", "x": 0.75}, "method": {"name": "r²SCAN+U (U = 1 eV on V and 2.7 eV on Mo) on a special quasirandom cell of 48 atoms, at 0 K and without the entropy of mixing", "program": "The DFT code, and icet 4.0 for the arrangement", "known_error": "We have no test on such alloys, and in our tests on eight alloys of two metals, the mixing energy missed the measured or fitted one by 17 meV per atom on average, and by 48 in Cu–Au."}, "notes": ["r²SCAN+U can choose the wrong magnetic order for an end member, or give one to a crystal that really has none.", "The cell holds only 4 Mo atoms, so it is a rough stand-in for a random alloy.", "The distances are means over each shared site's 6 nearest atoms.", "The formation energy is relative to V's fitted energy, Mo's fitted energy and O₂'s fitted energy."], "caution": "Some of these results are doubtful; see the notes after them.", "structure": {"cell": {"a": 4.51, "c": 3.032}, "sites": [[{"Mo": 0.25, "V": 0.75}, "2a", 0, 0, 0], ["O", "4f", 0.3002, 0.3002, 0]], "relaxed_in": "r²SCAN+U", "starting_structure": "one between the relaxed MoO2 and VO2, both begun in the structure of MoO2, which is a calculated one from the Materials Project"}, "values": {"mixing_energy_meV_per_atom": 10.2, "interaction_parameter_eV_per_shared_site": 0.164, "formation_energy_eV_per_atom": -2.345, "net_spin_moment_μB_per_atom": 0.42, "mean_sizes_of_spin_moments_in_atomic_spheres_μB": {"V": 1.0, "Mo": 0.86, "O": 0.06}, "density_g_per_cm3": 5.07, "volume_Å3_per_atom": 10.28, "volume_above_vegards_law_percent": 0.1, "mean_nearest_neighbour_distances_Å": {"Mo–O": 1.99, "V–O": 1.95}}, "ground_state": {"method": "r²SCAN+U", "program": "dft", "energy_above_hull_meV_per_atom": 16}, "notes_on_the_results": {"notes": ["The cell has no gap in r²SCAN+U, so HSE06 wasn't run.", "Among measured and predicted phases the hull is of VO2 (P2_1/c) and MoO2 (P4_2/mnm), and lies 6 meV per atom below the end members in this structure, from which the mixing energy is taken.", "The mixing energy takes the end members on the cell's own k-points, and would be 10.2 meV per atom with them on their usual meshes. In our tests on small cells of metals, the k-points left errors of up to 4 meV per atom in the mixing energy.", "The cell's spins were started in the ferromagnetic order that was found for VO2, but any on Mo as they lie in MoO2, with its ions' orbitals filled as in the end members. No other start was tried, so a lower state may exist, and a real alloy's spins may be disordered. The mixing energy is taken from each end member's own lowest state, which for MoO2 is ferromagnetic.", "The cell comes out as a metal with its U, which suits insulators: a U favours moments, and an order of charges or orbitals that would open a gap can be missed.", "A U can give moments to a compound with one d electron that really has none, as it does the metal SrVO₃, and VO₂, whose ions really pair. An end member here has similarly small moments, so the alloy's values may share that doubt.", "The structure is the supercell's average, in MoO2's symmetry, and the atoms lie up to 0.13 Å from its sites. A learned potential took the relaxation's first steps, and DFT finished it."]}, "run_times": {"this_property": ["r²SCAN+U single point, 32 runs: from 3 s (6 atoms, 72 k-points, spin-polarised, light settings) to 52 s (24 atoms, 324 k-points, spin-polarised) on 4 vCPUs, summing to 6.0 min.", "r²SCAN+U single point, 4 runs (spin-polarised): from 5 s (6 atoms, 1,296 k-points) to 19 s (24 atoms, 324 k-points) on 16 vCPUs (AMD EPYC), summing to 38 s.", "r²SCAN+U search for the lowest filling of the orbitals, 5 runs (spin-polarised, light settings): from 5 s to 1.7 min (both of those: 6 atoms, 54 k-points) on 4 vCPUs, summing to 3.1 min.", "r²SCAN+U relaxation, 3 runs (6 atoms, spin-polarised): from 12 s (512 k-points, 3 steps) to 19 s (192 k-points, 5 steps) on 4 vCPUs, summing to 50 s.", "r²SCAN+U relaxation, 4 runs (spin-polarised): from 8 s (12 atoms, 175 k-points, 7 steps) to 18 s (24 atoms, 128 k-points, 7 steps) on 16 vCPUs (AMD EPYC), summing to 48 s.", "r²SCAN+U single point with band energies, 2 runs (6 atoms, 1,296 k-points, spin-polarised): 13 s (bands at 15 k-points) and 33 s (bands at 282 k-points) on 4 vCPUs.", "The learned potential PET-OMat, first guess at the structure, which DFT may not use (6 atoms): 8 s on 4 vCPUs (Intel Xeon).", "r²SCAN+U single point, 22 runs: from 5 s (6 atoms, 300 k-points, light settings) to 28 s (12 atoms, 330 k-points, spin-polarised) on 4 vCPUs, summing to 5.0 min.", "r²SCAN+U single point, 10 runs (spin-polarised): from 8 s (12 atoms, 512 k-points) to 4.7 min (48 atoms, 192 k-points) on 16 vCPUs (AMD EPYC), summing to 7.8 min.", "r²SCAN+U relaxation, 3 runs (6 atoms): from 11 s (300 k-points, spin-polarised, 6 steps) to 12 s (300 k-points, 8 steps) on 4 vCPUs, summing to 34 s.", "r²SCAN+U relaxation, 4 runs (spin-polarised): from 12 s (12 atoms, 160 k-points, 6 steps) to 2.5 min (48 atoms, 72 k-points, 3 steps) on 16 vCPUs (AMD EPYC), summing to 3.8 min.", "r²SCAN+U single point with band energies, 2 runs (12 atoms, 330 k-points, spin-polarised): 10 s (bands at 34 k-points) and 13 s (bands at 197 k-points) on 16 vCPUs (AMD EPYC).", "r²SCAN+U single point with band energies (12 atoms, 330 k-points, bands at 7 k-points, spin-polarised): 28 s on 4 vCPUs (Intel Xeon).", "The learned potential PET-OMat, relaxations of the shaken end members, with the choice of their supercell (48 atoms): 22 s on 4 vCPUs (Intel Xeon).", "icet and the learned potential PET-OMat, search for a special quasirandom structure, and its relaxation to start DFT from (48 atoms): 22 s on 4 vCPUs (Intel Xeon).", "r²SCAN+U relaxation, unconverged, 2 runs (48 atoms, 72 k-points, spin-polarised): 5.7 min (7 steps) and 6.8 min (6 steps) on 16 vCPUs (AMD EPYC).", "Together these used 8.1 vCPU-hours.", "Its runs, timed or not, include those on its pure end members."]}}